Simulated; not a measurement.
{"formula": "PaI4", "space_group": "C2/c", "property": "magnetic ground state among collinear orders", "method": {"name": "r²SCAN+rVV10", "program": "dft", "known_error": "On compounds of Ce, Yb and the actinides in our tests, it told rightly whether a magnet has a net moment or is an antiferromagnet in 29 of 41, and gave moments to 30 of 43 that have no magnetic order. Its competing phases and elements may have used any of our builds. Put on one zero, their energies agreed within 0.13 meV per atom in nine of ten, but about one magnetic run in fifty ended in another state."}, "notes": ["The moments are spins alone, and a site's is that within a sphere whose radius is about 0.4 of its atom's shortest bond.", "The values with spin–orbit coupling rest on a further run, with no atom moved and the spins started along c. All the others leave it out.", "Few compounds of Pa have been made, so a missing competing phase is likelier than usual.", "A partly filled 5f shell has several states in r²SCAN, and a calculation can end in one that is up to 0.1 eV per atom above the lowest, with another gap and another ranking of the magnetic orders.", "The moments on protactinium are the spins alone, without the orbital moment, which opposes the spin and is usually as large or larger. The real moments on protactinium, and their order, may be quite different, or they may vanish.", "The fillings of the 5f orbitals in these states weren't compared, so some of the difference between them may not be a coupling of the spins.", "r²SCAN puts the filled 5f levels of protactinium too high and the empty ones too low, so the real gap may be much wider than r²SCAN's, as it was by 1.5 to 2 eV in our tests of three dioxides.", "With spin–orbit coupling a gap in r²SCAN+rVV10 is usually too narrow, so it needn't be nearer the real one than the gap without."], "caution": "Some of these results are doubtful; see the notes after them.", "values": {"magnetic_order": "antiferromagnetic", "kind_of_order_is_decided_in_this_method": true, "net_moment_μB_per_formula_unit": 0.0, "site_moments_μB": {"Pa": [1.01, -1.01]}, "with_spin_orbit": {"sizes_of_spin_moments_μB": {"Pa": 0.93}}, "without_it_on_the_same_k_points": {"sizes_of_spin_moments_μB": {"Pa": 1.01}}, "list_of_orders": [{"order": "spins opposed in half of the Pa–Pa pairs at 4.44 Å, half at 7.05 Å and none at 8.09 Å", "energy_meV_per_magnetic_atom": -73}, {"order": "spins opposed in half of the Pa–Pa pairs at 4.44 Å, half at 7.05 Å and all at 8.09 Å", "energy_meV_per_magnetic_atom": -73}, {"order": "spins opposed in all of the Pa–Pa pairs at 4.44 Å, none at 7.05 Å and half at 8.09 Å", "energy_meV_per_magnetic_atom": -73}, {"order": "spins opposed in half of the Pa–Pa pairs at 4.44 Å, half at 7.05 Å and half at 8.09 Å", "energy_meV_per_magnetic_atom": -73}, {"order": "the ground state's order (spins opposed in all of the Pa–Pa pairs at 4.44 Å, all at 7.05 Å and all at 8.09 Å)", "energy_meV_per_magnetic_atom": -73}, {"order": "parallel spins", "energy_meV_per_magnetic_atom": 0}]}, "structure": {"cell": {"a": 14.032, "b": 8.509, "c": 7.542, "beta": 90.16}, "sites": [["Pa", "4e", 0, 0.1552, 0.25], ["I", "8f", 0.1229, 0.1205, 0.9139], ["I", "8f", 0.1321, 0.3798, 0.4041]], "relaxed_in": "r²SCAN+rVV10", "starting_structure": "a guess, made by putting other elements into another crystal's structure, and relaxing or resizing it with learned potentials"}, "ground_state": {"method": "r²SCAN+rVV10", "program": "dft", "energy_above_hull_meV_per_atom": 14}, "notes_on_the_results": {"notes": ["By their coarse meshes of k-points, the list's energies can be several meV off.", "The crystal lies 14 meV per atom above another structure of this formula, one built by analogy with a form of ThI₄, in space group P2_1/c.", "Spins are opposed in all of the Pa–Pa pairs at 4.60 Å. The spins form alternating (001) layers, 3.8 Å apart.", "This is the lowest state found from ten collinear starts. The list's distances and energies, per Pa, are from rougher runs with fewer k-points, on the structure relaxed from parallel spins. With the two compared states relaxed and with the full k-points, this state lies 102 meV per Pa below parallel spins. The order that is lowest in the list has no final run to set against this one, so the pattern of the opposed spins is in doubt. The list leaves out further states, from −73 up."]}}